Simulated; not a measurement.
{"formula": "Ge4Sb2Te7", "space_group": "R-3m", "property": "Seebeck coefficient against doping and temperature", "of": {"carriers": "holes"}, "method": {"name": "Boltzmann equation at a constant relaxation time, on r²SCAN's bands with spin–orbit coupling and without rVV10", "program": "The DFT code and BoltzTraP2 26.3.1", "known_error": "In our tests on six undoped semimetals at 300 K, it had the wrong sign in four, and missed the measured coefficients by 9 to 177 μV/K. In later tests with the DFT code on ScAs and WSi₂, whose bands overlap by over 1 eV, it had the right signs, and missed their small coefficients by up to 7 μV/K. In our tests on 18 doped crystals with gaps under 1 eV in r²SCAN, it missed 76 measured coefficients by 24 μV/K in the median, and nine in ten by under 100."}, "notes": ["BoltzTraP2 interpolated the bands from 106 k-points that symmetry leaves distinct, and misses further points near the edges by about 15 meV.", "The undoped values hang on the gap, and the coefficient above all on the assumption that electrons and holes have the same relaxation time.", "Each mass is that of one parabolic band with as many holes and the same conductivity or Seebeck coefficient. Those are of the holes alone, and count the undoped crystal's own among them.", "The values without an axis are for grains of all orientations side by side.", "While one sign of carrier conducts, the coefficient depends on how the relaxation time changes with energy, and not on its length. The second set of values has scattering in proportion to the density of states, which in doped crystals missed measurements by more, nearly always falling short, and sometimes had the wrong sign.", "The highest power factor is sought among the dopings of 10¹⁷ to 10²¹ per cm³ that give the coefficient the carriers' own sign, and leave the Fermi level within 0.5 eV of the gap.", "Doping only moves the Fermi level in the static crystal's bands, which is crude at 10²¹ per cm³. Phonon drag and polarons are left out, and whether the crystal can be so doped or so heated isn't calculated.", "The remaining notes are on the crystal's structure and ground state.", "The ground state's two gaps alone don't show whether spin–orbit coupling has inverted the bands.", "Without spin–orbit coupling, a narrow gap in r²SCAN+rVV10 of a compound of Sb, Te, Hg or Tl can be too wide as well as too narrow.", "With spin–orbit coupling a gap in r²SCAN+rVV10 is usually too narrow, unless the bands are inverted, so it needn't be nearer the real one than the gap without."], "caution": "Some of these results are doubtful; see the notes after them.", "values": {"seebeck_coefficient_microvolt_per_K": null}, "structure": {"cell": {"a": 4.23, "c": 72.338}, "sites": [["Ge", "6c", 0, 0, 0.0708], ["Ge", "6c", 0, 0, 0.3098], ["Sb", "6c", 0, 0, 0.4553], ["Te", "3a", 0, 0, 0], ["Te", "6c", 0, 0, 0.1456], ["Te", "6c", 0, 0, 0.2394], ["Te", "6c", 0, 0, 0.3804]], "relaxed_in": "r²SCAN+rVV10", "starting_structure": "a calculated one, made by putting other elements into a structure from the Materials Project or the Crystallography Open Database and relaxing it with the learned potential PET-OMat"}, "ground_state": {"method": "r²SCAN+rVV10", "program": "dft", "energy_above_hull_meV_per_atom": 27, "magnetic_order": "none"}, "notes_on_the_results": {"notes": ["The interpolation misses further points near the edges by about 15 meV, which is more than our check allows. So the figures are only a guide, and aren't counted as this crystal's values.", "The undoped crystal's own electrons and holes change the coefficient by 10 μV/K or more up to 10¹⁸ per cm³ at 300 K, up to 10¹⁹ at 600 K and up to 10²⁰ at 900 K, and the second set's often at heavier doping and lower temperature too. Those values hang on the gap, and on giving electrons and holes the same relaxation time. r²SCAN usually makes a gap too narrow.", "The bands have a gap of 0.07 eV, against a gap of 0.27 eV without spin–orbit coupling. A narrow gap or an overlap can change much with the method, and these results with it.", "Within 0.3 eV of their top, the valence bands have maxima at Γ (one valley), at a point near k = (0, 0.17, 1.21) (6 valleys, 0.16 eV lower), at the zone-boundary point k = (0, 0, 1.5) (one valley, 0.20 eV lower) and at a point near k = (0.15, 0.15, 1.5) (6 valleys, 0.30 eV lower). Here k is in the reciprocal axes of the conventional cell. Valleys with a barrier of under 15 meV between them count as one."]}, "run_times": {"this_property": ["r²SCAN single point, 2 runs (13 atoms): 7 s (49 k-points) and 11 s (121 k-points) on 4 vCPUs (AMD EPYC).", "r²SCAN single point with band energies (13 atoms, 64 k-points, bands at 58 k-points): 9 s on 16 vCPUs (AMD EPYC).", "r²SCAN single point with band energies, 2 runs (13 atoms, 64 k-points): 22 s (bands at 3 k-points) and 49 s (bands at 37 k-points) on 4 vCPUs (Intel Xeon).", "r²SCAN+SOC single point with band energies, 4 runs (13 atoms, 49 k-points): from 20 s (bands at 16 k-points) to 45 s (bands at 58 k-points) on 16 vCPUs (AMD EPYC), summing to 2.0 min.", "BoltzTraP2, band interpolation and Boltzmann transport (13 atoms, 14 bands, 106 irreducible k-points): 10 s on 4 vCPUs (AMD EPYC).", "BoltzTraP2, band interpolation and search for valleys (13 atoms, 14 bands, 106 irreducible k-points): 9 s on 4 vCPUs (AMD EPYC).", "Together these used 42 vCPU-minutes."]}}